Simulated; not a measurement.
{"formula": "NaLiH2", "space_group": "R-3m", "property": "band gap", "method": {"name": "HSE06, without phonons or spin–orbit coupling, but for the values that name the coupling", "program": "dft", "known_error": "In our tests on crystals other than halides to which it gave 4 to 6 eV, HSE06 missed 14 measured band gaps by 0.4 eV on average, nearly always too narrow, and 28 edges of absorption by as much, either way."}, "notes": ["HSE06's band edges were sought on its k-mesh, at points where the ground state's bands lie at or near their edges, and where its own levels pointed to a narrower gap. So a place that symmetry doesn't fix is usually taken from those bands, and is only rough.", "Coordinates of k are in the reciprocal axes of the conventional cell."], "structure": {"cell": {"a": 3.132, "c": 15.423}, "sites": [["Na", "3a", 0, 0, 0], ["Li", "3b", 0, 0, 0.5], ["H", "6c", 0, 0, 0.2406]], "relaxed_in": "r²SCAN", "starting_structure": "a calculated one from the Alexandria database"}, "values": {"band_gap_eV": 5.15, "gap_type": "indirect", "valence_top_at": "near k = (0.25, 0.25, 0)", "conduction_bottom_at": "Γ", "least_direct_gap_eV": 5.22, "least_direct_gap_at": "zone-boundary point k = (0, 0.5, 1)", "band_gap_with_spin_orbit_eV": 5.15}, "ground_state": {"method": "r²SCAN", "program": "dft", "energy_above_hull_meV_per_atom": 44, "band_gap_eV": 4.7, "magnetic_order": "none"}, "notes_on_the_results": {"notes": ["Spin–orbit coupling doesn't change the gap in r²SCAN on this structure, and so is taken not to change HSE06's."]}, "run_times": {"this_property": ["HSE06 single point with band energies (4 atoms, 108 k-points, bands at 3 k-points): 7 s on 16 vCPUs (Intel Xeon).", "r²SCAN+SOC single point with band energies (4 atoms, 256 k-points, with a search for the band edges over many further k-points): 5 s on 4 vCPUs (Intel Xeon).", "Together these used 2.2 vCPU-minutes.", "Of these, the runs added for a study of the band edges with spin–orbit coupling (methods run: r²SCAN+SOC) used 20 vCPU-seconds.", "A calculation may also rest on runs that weren't added for it."]}}